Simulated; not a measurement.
{"formula": "Cs3KZn2Sn2", "space_group": "Pm", "property": "spin–orbit splittings at the band edges", "method": {"name": "r²SCAN with spin–orbit coupling", "program": "dft", "known_error": "In our tests on 11 semiconductors with no atom heavier than tellurium, r²SCAN's split-off energies were typically 5% under the measured ones (in Carrier and Wei, arXiv:cond-mat/0403409), while its gaps are usually too narrow, and its spin splittings have had only one test against measurement (Sakano et al., arXiv:1205.3005)."}, "notes": ["The bands, and so the gap, were made self-consistent with spin–orbit coupling, with no atom moved.", "Coordinates of k are in the reciprocal axes of the conventional cell."], "caution": "The crystal's structure or ground state is in some doubt; see the notes after the results.", "values": {"r²SCAN_gap_without_the_coupling_eV": 0.71, "r²SCAN_gap_with_the_coupling_eV": 0.71, "valence_top_at": "near k = (0.01, 0, 0.09)", "conduction_bottom_at": "zone-boundary point k = (0, 0, 0.5)", "valence_spin_splitting_meV": 12, "valence_spin_splitting_coefficient_α_eV_Å": 0.1, "conduction_spin_splitting_meV": 0, "conduction_spin_splitting_coefficient_α_eV_Å": "under 0.05"}, "structure": {"cell": {"a": 6.822, "b": 6.858, "c": 7.658, "beta": 110.48}, "sites": [["Cs", "1a", 0, 0, 0], ["Cs", "1a", 0.354, 0, 0.6863], ["Cs", "1b", 0.0868, 0.5, 0.3346], ["K", "1b", 0.7512, 0.5, 0.6559], ["Zn", "2c", 0.5415, 0.2484, 0.1754], ["Sn", "1a", 0.7541, 0, 0.4198], ["Sn", "1b", 0.3539, 0.5, 0.9205]], "relaxed_in": "r²SCAN", "starting_structure": "a calculated one from the Open Quantum Materials Database"}, "ground_state": {"method": "r²SCAN", "program": "dft", "energy_above_hull_meV_per_atom": 9, "magnetic_order": "none"}, "notes_on_the_results": {"notes": ["Without the coupling, neither edge is a threefold level that lies clear of the other bands, so no split-off energy is given.", "Spins at the valence edge: the band's two branches lie 12 meV apart. The edge lies 0.080 Å⁻¹ from Γ, where time reversal makes them meet, and 4.0 meV higher than the band there. Near Γ they part by 2αk, with a linear coefficient α of 0.10 eV Å roughly along [3 0 2], 0.05 along [0 1 0], and next to nothing at right angles to both. The spins mix Rashba's pattern with Dresselhaus's. Their component along any one axis makes up at most 79% of their squared length, with each direction of k weighted by its splitting squared. Rashba's pattern makes up 33% of the spins' squared length, with the same weights.", "Spins at the conduction edge: the band's two branches lie within 1 meV of each other. Near the zone-boundary point k = (0, 0, 0.5) they have no splitting that is linear in k, or one with a coefficient under 0.05 eV Å. The fit gives about 0.043, which is too small to be resolved here.", "The remaining notes are on the crystal's structure and ground state.", "The crystal's relaxation moved far from the starting structure.", "At its size, the gap in r²SCAN is typically 20 to 40% too narrow, by our tests, and can be under half the real one."]}, "run_times": {"this_property": ["r²SCAN+SOC single point with band energies (8 atoms, 48 k-points, with a search for the band edges over many further k-points): 56 s on 16 vCPUs (Intel Xeon)."]}}